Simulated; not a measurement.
{"formula": "Ti3AuAl2", "space_group": "Cmmm", "property": "Bader charges", "method": {"name": "r²SCAN, with Bader's analysis of the density", "program": "our DFT code", "known_error": "In our tests on over 100 crystals, our DFT code's and VASP's mean charges of an element differed by 0.01 e in the median, and by about 0.3 e at most, in perchlorates, where our DFT code's match a calculation with all the electrons."}, "notes": ["Sites are numbered by element in the order of the structure's list, and are given only where an element's atoms differ by 0.05 e or more.", "A Bader charge is not an oxidation state: in a salt it's usually smaller, and in an alloy it also counts how the atoms share the space.", "Our own script averages the atoms' charges, and gives any maximum of the density on a bond between two like atoms of a non-metal or metalloid to those atoms.", "Electrons between the atoms, as in an electride, count as an atom's unless the density has a maximum there.", "The values leave out spin–orbit coupling.", "The remaining notes are on the crystal's structure and ground state.", "r²SCAN can give a metal moments that are too large, or that the real one lacks, and can choose the wrong order."], "values": {"mean_charges_e": {"Ti": 0.98, "Au": -2.57, "Al": -0.19}, "charges_of_unlike_sites_e": {"Ti1": 1.09, "Ti2": 0.93}, "mean_basin_volumes_Å3": {"Ti": 12.2, "Au": 28.1, "Al": 16.7}}, "structure": {"cell": {"a": 3.922, "b": 11.832, "c": 4.229}, "sites": [["Ti", "2a", 0, 0, 0], ["Ti", "4i", 0, 0.331, 0], ["Au", "2c", 0.5, 0, 0.5], ["Al", "4j", 0, 0.1622, 0.5]], "relaxed_in": "r²SCAN", "starting_structure": "a calculated one from the Open Quantum Materials Database"}, "ground_state": {"method": "r²SCAN", "program": "our DFT code", "energy_above_hull_meV_per_atom": 0, "magnetic_order": "antiferromagnetic"}, "run_times": {"this_property": ["Our DFT code, r²SCAN single point with Bader charges (12 atoms, 432 k-points, spin-polarised): 22 s on 16 vCPUs (AMD EPYC)."]}}